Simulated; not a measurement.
{"formula": "BaCuAl", "space_group": "Pnma", "property": "plasma frequency and Fermi velocity", "method": {"name": "r²SCAN", "program": "The DFT code and BoltzTraP2 26.3.1", "known_error": "In our tests on 28 metals, its plasma frequencies missed the measured ones by 13% in the median and were mostly too high, most of all in the magnets Fe and FeSn, at 1.7 and 2.6 times the measured."}, "notes": ["BoltzTraP2 interpolated the bands from 858 irreducible k-points. The sums over the Fermi surface are at 300 K, without spin–orbit coupling. The plasma frequency is Drude's, unscreened. All electrons are taken to have one mean free path λ, which isn't calculated. Correlations that make electrons heavier are left out."], "caution": "The crystal's structure or ground state is in some doubt; see the notes after the results.", "values": {"plasma_frequency_eV": 1.73, "rms_fermi_velocity_1e5_m_per_s": 3.82, "resistivity_times_mean_free_path_1e-16_ohm_m2": 73.5, "lowest_plasma_frequency_eV": 1.61, "highest_plasma_frequency_eV": 1.81, "resistivity_times_mean_free_path_along_best_axis_1e-16_ohm_m2": 69.3, "resistivity_times_mean_free_path_along_worst_axis_1e-16_ohm_m2": 78.2}, "structure": {"cell": {"a": 7.477, "b": 4.76, "c": 8.202}, "sites": [["Ba", "4c", 0.0545, 0.25, 0.1516], ["Cu", "4c", 0.3004, 0.25, 0.8523], ["Al", "4c", 0.1145, 0.25, 0.5551]], "relaxed_in": "r²SCAN", "starting_structure": "a guess, made by putting other elements into a known structure and scaling its cell"}, "ground_state": {"method": "r²SCAN", "program": "dft", "energy_above_hull_meV_per_atom": 133, "magnetic_order": "none"}, "notes_on_the_results": {"notes": ["The plasma frequency is 1.81 eV along a, 1.77 along b and 1.61 along c, with a root mean square of 1.73. On their own k-mesh, these sums have 0.19 states per eV and atom at the Fermi level.", "The resistivity times λ is 69.3 × 10⁻¹⁶ Ω m² along b, 73.5 along a and 78.2 along c, with a harmonic mean of 73.5.", "The remaining notes are on the crystal's structure and ground state.", "Started from a learned potential's guess instead, DFT relaxes the crystal into another form, with space group Pnma and 27.56 Å³ per atom, which is 53 meV per atom lower.", "Another structure of this formula, one from Alexandria in space group P4/nmm, lies 89 meV per atom below the crystal."]}, "run_times": {"this_property": ["r²SCAN single point with band energies, 7 runs (12 atoms, 160 k-points): from 13 s (bands at 140 k-points) to 46 s (bands at 858 k-points) on 16 vCPUs (Intel Xeon), summing to 3.1 min.", "BoltzTraP2, band interpolation and Boltzmann transport, 4 runs (12 atoms, 8 bands): from 2 s (60 irreducible k-points) to 5 s (858 irreducible k-points) on 4 vCPUs (Intel Xeon), summing to 15 s.", "Together these used 50 vCPU-minutes."]}}